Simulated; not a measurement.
{"formula": "Mo2NCl7", "space_group": "P-1", "property": "a calculation that gave no result", "of": {"calculation": "a fit to the energies of spin orders", "settings": {"transition": "Curie"}}, "method": {"name": "a fit to the energies of spin orders, for the crystal as relaxed in r²SCAN+U+rVV10 (U = 2.7 eV on Mo)", "program": "The DFT code for the ground state"}, "notes": ["The remaining notes are on the crystal's structure and ground state.", "r²SCAN+U+rVV10 can choose the wrong magnetic order, or give one to a crystal that really has none."], "caution": "The crystal's structure or ground state is in some doubt; see the notes after the results.", "structure": {"cell": {"a": 9.055, "b": 10.03, "c": 12.803, "alpha": 101.59, "beta": 110.77, "gamma": 99.58}, "sites": [["Mo", "2i", 0.0287, 0.4249, 0.2313], ["Mo", "2i", 0.1318, 0.9265, 0.8323], ["Mo", "2i", 0.3562, 0.0702, 0.6745], ["Mo", "2i", 0.4494, 0.5687, 0.2699], ["N", "2i", 0.2535, 0.0044, 0.7502], ["N", "2i", 0.2514, 0.5027, 0.2506], ["Cl", "2i", 0.0331, 0.9247, 0.1924], ["Cl", "2i", 0.0213, 0.2232, 0.0811], ["Cl", "2i", 0.0567, 0.5736, 0.4001], ["Cl", "2i", 0.0844, 0.4589, 0.8981], ["Cl", "2i", 0.0958, 0.2493, 0.347], ["Cl", "2i", 0.1758, 0.956, 0.4907], ["Cl", "2i", 0.2528, 0.7251, 0.8103], ["Cl", "2i", 0.2481, 0.2748, 0.6845], ["Cl", "2i", 0.327, 1.0434, 1.0118], ["Cl", "2i", 0.4047, 0.7493, 0.1562], ["Cl", "2i", 0.422, 0.5461, 0.6055], ["Cl", "2i", 0.4487, 0.4335, 0.1047], ["Cl", "2i", 0.4641, 0.0652, 0.3106], ["Cl", "2i", 0.4823, 0.7729, 0.4213]], "relaxed_in": "r²SCAN+U+rVV10 (U = 2.7 eV on Mo)", "starting_structure": "a measured one from the Crystallography Open Database"}, "ground_state": {"method": "r²SCAN+U+rVV10", "program": "dft", "energy_above_hull_meV_per_atom": 229, "magnetic_order": "ferromagnetic"}, "notes_on_the_results": {"notes": ["The calculation in r²SCAN+U+rVV10 (U = 2.7 eV on Mo) gave no ordering temperature. The couplings were to be fitted to the energies of collinear orders. 12 runs were made, in cells of up to 80 atoms, of which 9 are left out, for moments that changed their sizes or directions. The k-meshes have 8 to 12 points. That leaves too few to fix the couplings, so there are no values. Spins that turn over or change size with their order don't follow a Heisenberg model.", "The remaining notes are on the crystal's structure and ground state.", "The crystal's relaxation moved far from the starting structure.", "A U works against bonds between atoms of Mo or W, and favours moments in their place. In this crystal, atoms of Mo or W have moments, and their polyhedra share edges or faces. Not all such neighbours really bond. But if these do, their moments, their couplings and the gap may be false, and a form with shorter bonds may be more stable.", "The gap in r²SCAN+U+rVV10 may be too narrow, but a U on Mo or W can also open a gap in a crystal that is really a metal."]}, "run_times": {"this_calculation": ["r²SCAN+U+rVV10 single point, 12 runs (spin-polarised): from 25 s (40 atoms, 12 k-points) to 62 s (80 atoms, 8 k-points) on 16 vCPUs (AMD EPYC), summing to 8.7 min."]}}